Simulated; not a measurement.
{"fragment": "F", "formula": "F", "covered_by": "F*, 12 in the cell, or 11.8 a nm²", "face": "Ru(0001)", "about": "Part of a network of reactions for the thermal atomic layer deposition of Ru on itself. The slab was cut from the crystal at rev-vdW-DF2's lattice (a = 2.711, c = 4.276 Å), and is 6.4 Å thick, with its lowest 50% of atoms held. In rev-vdW-DF2's tests of this slab with Cl, CO and an adatom, a finer k-mesh than the energies' moved an energy of adsorption by up to 0.01 eV (0.5%), a wider cell (where the site was the same) by 0.01 eV (0.6%), and more held layers by 0.07 eV (3.3%), where the percentages are of those energies' mean size.", "method": "Plane-wave PAW DFT in our DFT code. rev-vdW-DF2 made the structures and vibrations, from starts that learned potentials proposed, and r²SCAN+rVV10, optB88-vdW and RPBE are single points on those structures. optB88-vdW is close kin to rev-vdW-DF2, so their agreement shows little. RPBE has no dispersion, so it binds large fragments too weakly, to the slab and to each other. A star marks what is adsorbed. Energies are electronic, with no zero-point energy unless they say so. PET-MAD ran with D3 dispersion. The slab is Ru64, with its lowest 32 atoms held, in a cell of 1.02 nm² by 22.5 Å, with a dipole correction. Its k-mesh is 2×2 shifted for structures and 3×3 shifted for energies, which are extrapolated from a Gaussian smearing of 0.2 eV. Each energy had a search for lower electronic states. rev-vdW-DF2's also tested for a magnet, and the other methods have spin only where it found one. In a bond or a structure the slab's atoms are marked (s) and the layer's (l), and z is from the slab's highest atom under the layer alone. Atoms count as bonded within 1.22 times the sum of their covalent radii plus 0.1 Å, and hollows of different stacking aren't told apart. Wavenumbers are with the slab held still, so by the reduced mass the stretch of a bond to one of its atoms is too low, by up to about half where that atom is much the lighter. The layer is held still too, so the stretch of a heavy atom's bond to one of its light atoms can be several times too low. The layer's copies are spectators, and whatever the equation names is added to them. Every structure has that same count, which stay whole on the slab but are arranged anew, and its energy is taken against the layer alone, as its own search arranged it, which needn't be the lowest way. What is added can squeeze the spectators into the rest of a small cell, which can cost more than on a wide face at this coverage. Only a metal atom that is added, bare or in a complex, may bond to spectators, and not if one of its ligands is their like. Any other bond to one counts as another species, and so as another step. Whether such a layer would form, or last at a process's temperature, isn't tested here.", "the_layer_alone_in_rev-vdW-DF2": {"copies_by_their_bonds": {"F to 3 Ru": 8, "F to 1 Ru": 4}}, "known_errors": ["Against 9 binding energies of H, O and small molecules on Ru, Rh and Ir, derived from measurements, the mean absolute error was 0.33 eV (29% of the mean size) in rev-vdW-DF2, 0.49 (43%) in r²SCAN+rVV10, 0.33 (29%) in optB88-vdW and 0.29 (25%) in RPBE. In rev-vdW-DF2, all of them were too strong. RPBE's error is mostly that of NH₃ and two alkanes, which it binds too weakly or not at all. In rev-vdW-DF2, 7 differences between them of over 0.2 eV (0.61 on average) were 25% off, and 100% had the right sign. So rev-vdW-DF2 missed our pass mark (0.2 eV and 25%, with differences under 50% off and 85% right in sign). Trends between faces are barely tested. No measured case had a halogen, a precursor or a large ligand, or was on Mo or a compound.", "That check is of clean faces. Among spectators only two values were checked, water's binding among O on Ru and CO's barrier to burning among O on Rh (with 0.44 of a layer, against the measured 0.5), and the mean absolute error was 0.18 eV (20% of the mean size) in rev-vdW-DF2, 0.33 (37%) in r²SCAN+rVV10, 0.18 (21%) in optB88-vdW and 0.27 (30%) in RPBE. These are too few for a pass.", "A lower arrangement may exist. A fragment that is no step's reactant has seldom had such a start.", "Of 161 random states and tops on covered faces, a search twice as long from another seed found one lower by over 0.1 eV for 29 (18%), by 1.12 eV at most, and only a higher one for 25. It found one for 1 of the 2 that had none.", "In 14 random cases with no spin in the narrower cells, VASP's r²SCAN+rVV10 gave the saddles' heights over their two ends within 0.008 eV of this program's on average (1.0% of their mean size), and 0.04 eV at worst."], "search": "The learned potential PET-MAD relaxed 72 starts, and then 32 changes to the lowest. Another learned potential relaxed the lowest again. DFT relaxed 5 of the proposed structures.", "reaction": "F(g) → F*", "its_energy_eV": {"covered": {"rev-vdW-DF2": -3.36, "r²SCAN+rVV10": -3.05, "optB88-vdW": -3.3, "RPBE": -2.78, "range": "0.58 eV, 19% of their mean size (0.31 eV without RPBE)", "signs": "agree"}, "clean": {"rev-vdW-DF2": -4.28, "r²SCAN+rVV10": -4.22, "optB88-vdW": -4.25, "RPBE": -3.74}}, "rise_from_the_clean_face_eV": {"rev-vdW-DF2": 0.92, "r²SCAN+rVV10": 1.17, "optB88-vdW": 0.95, "RPBE": 0.96, "range": "0.25 eV, 25% of their mean size (0.25 eV without RPBE)", "signs": "agree"}, "in_rev-vdW-DF2": {"bonded": "F to 3 Ru", "bonded_on_the_clean_face": "F to 3 Ru", "bonds_to_the_slab_Å": {"F1–Ru(s)": [2.12, 2.26, 2.31]}, "bader_charge_e": -0.57, "work_function_eV": {"the_layer_alone": 7.5, "with_it": 7.97}, "wavenumbers_cm-1": "116 192 405", "to_the_nearest_spectators_Å": ["F1–F(l) 2.82", "F1–F(l) 2.84", "F1–F(l) 2.97"], "structure_Å": "F1 0.00 0.00 1.59; Ru(s) 0.02 -1.36 -0.04; Ru(s) -1.31 0.90 -0.02; Ru(s) 1.38 0.91 -0.03; F(l) -1.47 2.40 1.55; F(l) 1.51 2.41 1.55; F(l) -2.55 -1.51 1.85"}, "run_times": ["a search for a fragment's layers with the learned potential PET-MAD (88 atoms): 1,569 s on 16 vCPUs (AMD EPYC).", "anneals by molecular dynamics, and relaxations with a learned potential, and not DFT (76 atoms): 120 s on one shared H100.", "relaxations with a learned potential, and not DFT, 2 runs (76 to 77 atoms): 1 to 2 s each on one shared H100.", "rev-vdW-DF2 relaxation of a slab in our DFT code, 9 runs (76 to 77 atoms): 44 to 180 s each on 16 vCPUs (AMD EPYC, Intel Xeon).", "rev-vdW-DF2 single point on a slab in our DFT code, with a search for lower electronic states, 3 runs (76 to 77 atoms): 32 to 348 s each on 16 vCPUs (AMD EPYC, Intel Xeon).", "a search for a fragment's poses with the learned potential PET-MAD (65 atoms): 40 s on 16 vCPUs (AMD EPYC).", "a search for a fragment's poses among spectators with the learned potential PET-MAD (77 atoms): 281 s on 16 vCPUs (Intel Xeon).", "r²SCAN+rVV10 single point on a slab in our DFT code, with a search for lower electronic states, 2 runs (76 to 77 atoms): 122 to 175 s each on 16 vCPUs (AMD EPYC).", "optB88-vdW single point on a slab in our DFT code, with a search for lower electronic states, 2 runs (76 to 77 atoms): 39 to 74 s each on 16 vCPUs (AMD EPYC, Intel Xeon).", "RPBE single point on a slab in our DFT code, with a search for lower electronic states, 2 runs (76 to 77 atoms): 34 to 35 s each on 16 vCPUs (AMD EPYC, Intel Xeon).", "rev-vdW-DF2 force constants of an adsorbate by finite differences in our DFT code (77 atoms): 284 s on 16 vCPUs (Intel Xeon)."]}